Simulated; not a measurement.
{"formula": "RbIn2TaBr8", "space_group": "P2/m", "property": "refractive index and optical absorption", "method": {"name": "r²SCAN+rVV10 by independent particles, moved to HSE06's gap, without excitons, local fields, phonons or spin–orbit coupling", "program": "dft", "known_error": "In our tests on 54 crystals with direct gaps over 1.2 eV, it missed the refractive index measured below the gap by 3% on average, while Abbe numbers were about a quarter too high, and absorption near the edge was often only half the measured."}, "notes": ["The onsets share the error of HSE06's gap. We have no test on such crystals, and in our tests on other compounds of early transition metals HSE06 was usually wider than the measured gap, mostly an edge of absorption, by 0.4 to 1.0 eV."], "caution": "Some of these results are doubtful; see the notes after them.", "values": {"refractive_index_at_long_wavelengths": 2.63, "electronic_permittivity": 7.12, "refractive_index_at_589_nm": 1.54, "refractive_index_at_589_nm_by_polarisation": {"along c": 0.85, "along b": 1.53, "perpendicular to the bc plane": 2.24}, "birefringence_at_long_wavelengths": 1.098, "birefringence_at_589_nm": 1.388, "abbe_number": null, "onset_of_direct_absorption_at_1_per_μm_eV": 1.08, "onset_above_band_gap_eV": 0.19, "onset_of_direct_absorption_at_10_per_μm_eV": 1.23, "direct_absorption_at_589_nm_per_μm": 21, "efficiency_of_an_ideal_solar_cell_0.5_μm_thick_by_direct_absorption_percent": 24.1}, "structure": {"cell": {"a": 6.245, "b": 9.517, "c": 7.556, "beta": 114.37}, "sites": [["Rb", "1a", 0, 0, 0], ["In", "2k", 0, 0.2334, 0.5], ["Ta", "1b", 0, 0.5, 0], ["Br", "2m", 0.3133, 0, 0.7128], ["Br", "2n", 0.2289, 0.5, 0.7958], ["Br", "4o", 0.2649, 0.3116, 0.2216]], "relaxed_in": "r²SCAN+rVV10", "starting_structure": "a calculated one from the Alexandria database"}, "ground_state": {"method": "r²SCAN+rVV10", "program": "dft", "energy_above_hull_meV_per_atom": 92, "magnetic_order": "none"}, "notes_on_the_results": {"notes": ["Every transition is moved up by 0.40 eV, which makes the least direct gap 0.99 eV, as in HSE06. The band gap in HSE06 is 0.89 eV, and without phonons nothing is absorbed between the two.", "The transition across r²SCAN+rVV10's least direct gap, at Γ, is weak: its Kane energy 2|p|²/m is 0.08 eV, as a mean over polarisations. The first transition at that point whose mean Kane energy is 1 eV or more lies 0.19 eV higher.", "Some polarisation reaches 1 per μm at 1.07 eV, and at 1.54 eV all of them do, a spread of 0.48 eV. The first polarisation lies along c and the last perpendicular to the bc plane, 89° apart.", "Up to 8 eV, the mean ε₂, smoothed by 0.1 eV, has peaks of 8.4 at 1.4 eV, 3.6 at 4.1 eV and 4.5 at 6.4 eV.", "Light of 589 nm lies above the direct gap, so the index there is the real part of a complex one, which we haven't tested and which can change fast with the wavelength. The mean index doesn't rise from 656 nm to 486, where it is 1.93 and 1.36, so it has no Abbe number.", "The mean indices, the absorption, its onsets and the efficiency are from n and k averaged over the three principal polarisations, whose permittivities are the eigenvalues of the complex tensor. The electronic permittivity is the mean of those eigenvalues in the static limit, and so needn't be the mean index squared. At 589 nm the three polarisations have indices of 0.85, 1.53 and 2.24, and coefficients 4πk/λ of 33, 29 and 2.2 per μm. The onsets that are given for single polarisations are for linear ones, which needn't be these. Where the polarisations differ much, a real film or powder can be far from their mean, depending on its grains' size and orientation. Strong transitions at lower photon energies push at least one polarisation's ε₁ near or below zero there. Local fields and those transitions' lifetimes would move and weaken that resonance, so the values at this wavelength are only rough.", "Sunlight (AM1.5G) offers 52.1 mA/cm² above the band gap of 0.89 eV, of which a film 500 nm thick on a mirror, with no reflection at its front, absorbs 43.9 by direct transitions. With only the radiative loss of a perfect absorber with that gap, a film's efficiency would be 24.1%.", "Spin–orbit coupling, which is left out, narrows the least direct gap by 0.05 eV, and may move the onsets by as much.", "The remaining notes are on the crystal's structure and ground state.", "The crystal's strongest bonds, judged by their lengths, formed layers before its relaxation, and now form a three-dimensional network.", "At its size, the gap in r²SCAN+rVV10 is typically 20 to 40% too narrow, by our tests, and can be under half the real one."]}, "run_times": {"this_property": ["HSE06 single point with band energies (12 atoms, 40 k-points, bands at 8 k-points): 22 s on 32 vCPUs (Intel Xeon).", "HSE06 single point (12 atoms, 40 k-points): 14 s on 32 vCPUs (Intel Xeon).", "r²SCAN+rVV10 single point with independent-particle optics (12 atoms, 90 k-points, 128 bands, k·p interpolation between the k-points): 20 s on 16 vCPUs (AMD EPYC).", "r²SCAN+rVV10 single point with independent-particle optics (12 atoms, 90 k-points, 1 k-point for the optics, 26 empty bands): 26 s on 16 vCPUs (Intel Xeon).", "Together these used 31 vCPU-minutes."]}}